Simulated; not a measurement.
{"formula": "Ni3Zn2Ge", "space_group": "P-3m1", "property": "band gap", "method": {"name": "HSE06, without phonons or spin–orbit coupling", "program": "dft", "known_error": "In our tests HSE06 closed several narrow gaps, of up to 0.3 eV, and an optical one of 0.75 eV. A zero can also be false where the real crystal has a lower symmetry."}, "structure": {"cell": {"a": 4.045, "c": 4.972}, "sites": [["Ni", "1a", 0, 0, 0], ["Ni", "2d", "1/3", "2/3", 0.3515], ["Zn", "2d", "1/3", "2/3", 0.8524], ["Ge", "1b", 0, 0, 0.5]], "relaxed_in": "r²SCAN", "starting_structure": "a calculated one from the Alexandria database"}, "values": {"band_gap_eV": 0.0}, "ground_state": {"method": "r²SCAN", "program": "dft", "energy_above_hull_meV_per_atom": 15, "band_gap_eV": 0.0, "magnetic_order": "none"}, "run_times": {"this_property": ["HSE06 single point with band energies (6 atoms, 288 k-points, bands at 4 k-points): 22 s on 16 vCPUs (AMD EPYC)."]}}